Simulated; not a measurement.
{"formula": "YNiSn2", "space_group": "Immm", "property": "orbital make-up of the electronic states", "method": {"name": "r²SCAN, with Löwdin's projections of the states", "program": "our DFT code", "known_error": "In our tests on 61 crystals, our DFT code and VASP agreed within 0.05 eV on a centre and 1 point on a share nine times in ten, but another choice of orbitals often changes a share by 10 to 60% of itself, and typically moves a centre by 0.1 eV, or by 0.3 for an early metal's d and 0.7 for a metal's p."}, "notes": ["Our DFT code projects the states on free atoms' orbitals, made orthogonal by Löwdin's method, and our own script averages over energy, so counts and shares are approximate.", "A shell's centre is the mean energy of the middle 80% of its filled states, over all its element's atoms, and its marks are the means around their 10% and 90% points. Its count includes its share of the bonds, so a formally empty shell has one too.", "Energies are from the Fermi level, and states are counted down to −12 eV, or −17 for Y 4d, Sn 5s and Sn 5p. A shell may have gaps between its marks, so its centre is a mean and needn't be a level. Weight in a distant band can pull a mark far out, and the centre too.", "Densities of states are of both spins, and are converged to about 5%, except beside narrow peaks and in dips. Those at the Fermi level are averaged over about 0.1 eV, so beside a steep edge they take in its tail.", "The rest of the states lies in shells that aren't named, such as most elements' outer s, or in no orbital, as between the atoms. Most metals' empty p shells aren't projected on, so their neighbours' counts and shares take in part of that weight.", "The d shell of Y is wide enough to take in part of the neighbours' states, so its weight in the filled states and at the Fermi level can be too high.", "These states are calculated without spin–orbit coupling, which would split Sn 5p."], "caution": "The crystal's structure or ground state is in some doubt; see the notes after the results.", "values": {"filled_shells": {"Y 4d": {"electrons_per_atom": 2.2, "centre_eV": -2.51, "lower_mark_eV": -7.3, "upper_mark_eV": -0.5}, "Ni 3d": {"electrons_per_atom": 8.9, "centre_eV": -2.12, "lower_mark_eV": -3.2, "upper_mark_eV": -1.2}, "Sn 5s": {"electrons_per_atom": 1.4, "centre_eV": -7.87, "lower_mark_eV": -10.2, "upper_mark_eV": -3.4}, "Sn 5p": {"electrons_per_atom": 2.9, "centre_eV": -3.25, "lower_mark_eV": -7.0, "upper_mark_eV": -1.0}}, "states_at_the_fermi_level_per_eV_per_atom": 0.4, "mean_states_per_eV_per_atom_in_ranges_from_the_fermi_level": {"−1.5 to 0 eV": 0.59, "−0.3 to 0 eV": 0.35, "0 to 0.3 eV": 0.38, "0 to 1.5 eV": 0.43}, "shares_at_the_fermi_level_percent": {"Y 4d": 37, "Sn 5p": 29, "Ni 3d": 23, "Sn 5s": 5, "the rest": 6}, "states_at_the_fermi_level_per_eV_per_atom_of_its_element": {"Y 4d": 0.59, "Ni 3d": 0.37, "Sn 5s": 0.038, "Sn 5p": 0.23}}, "structure": {"cell": {"a": 4.411, "b": 9.147, "c": 17.139}, "sites": [["Y", "4g", 0, 0.2363, 0], ["Y", "4i", 0, 0, 0.2045], ["Ni", "8l", 0, 0.2531, 0.3523], ["Sn", "4i", 0, 0, 0.4168], ["Sn", "4j", 0.5, 0, 0.0804], ["Sn", "8l", 0, 0.3362, 0.1972]], "relaxed_in": "r²SCAN", "starting_structure": "a calculated one from the Alexandria database"}, "ground_state": {"method": "r²SCAN", "program": "our DFT code", "energy_above_hull_meV_per_atom": 32, "magnetic_order": "none"}, "notes_on_the_results": {"notes": ["Within 1.5 eV of the Fermi level the density of states, per eV and atom and averaged over about 0.1 eV, is highest (1.22) at the lower end of that range. Within 1.5 eV of the Fermi level it is lowest (0.25) at +0.55 eV.", "The remaining notes are on the crystal's structure and ground state.", "The crystal lies 32 meV per atom above another structure of this formula, one from the Materials Project in space group Pnma."]}, "run_times": {"this_property": ["Our DFT code, r²SCAN single point with density of states (16 atoms, 8×8×8 k-mesh, 15×15×15 k-mesh for the density of states): 2.6 min on 16 vCPUs (Intel Xeon)."]}}